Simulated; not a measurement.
{"formula": "Pt5CuZn6", "space_group": "P2/m", "property": "orbital make-up of the electronic states", "method": {"name": "r²SCAN, with Löwdin's projections of the states", "program": "our DFT code", "known_error": "In our tests on 61 crystals, our DFT code and VASP agreed within 0.05 eV on a centre and 1 point on a share nine times in ten, but another choice of orbitals often changes a share by 10 to 60% of itself, and typically moves a centre by 0.1 eV, or by 0.3 for an early metal's d and 0.7 for a metal's p."}, "notes": ["Our DFT code projects the states on free atoms' orbitals, made orthogonal by Löwdin's method, and our own script averages over energy, so counts and shares are approximate.", "A shell's centre is the mean energy of the middle 80% of its filled states, over all its element's atoms, and its marks are the means around their 10% and 90% points. Its count includes its share of the bonds, so a formally empty shell has one too.", "In our tests against measurement (in arXiv:1505.05245 and arXiv:2007.11150), r²SCAN put the d states of Zn and Cd 1.6 to 3.2 eV too high.", "Energies are from the Fermi level, and states are counted down to −12 eV, or −17 for Zn 3d. A shell may have gaps between its marks, so its centre is a mean and needn't be a level. Weight in a distant band can pull a mark far out, and the centre too.", "Densities of states are of both spins, and are converged to about 5%, except beside narrow peaks and in dips. Those at the Fermi level are averaged over about 0.1 eV, so beside a steep edge they take in its tail.", "These states are calculated without spin–orbit coupling, which would split Pt 5d."], "caution": "Some of these results are doubtful; see the notes after them.", "structure": {"cell": {"a": 4.504, "b": 5.634, "c": 6.639, "beta": 96.34}, "sites": [["Pt", "1a", 0, 0, 0], ["Pt", "2m", 0.331, 0, 0.6691], ["Pt", "2n", 0.3255, 0.5, 0.6766], ["Cu", "1b", 0, 0.5, 0], ["Zn", "2j", 0.5, 0.2505, 0], ["Zn", "4o", 0.1725, 0.251, 0.3348]], "relaxed_in": "r²SCAN", "starting_structure": "a guess, made by putting other elements into another crystal's structure, and relaxing or resizing it with learned potentials"}, "values": {"filled_shells": {"Pt 5d": {"electrons_per_atom": 9.3, "centre_eV": -3.56, "lower_mark_eV": -6.3, "upper_mark_eV": -1.8}, "Cu 3d": {"electrons_per_atom": 9.8, "centre_eV": -3.17, "lower_mark_eV": -4.5, "upper_mark_eV": -2.3}, "Zn 3d": {"electrons_per_atom": 10.0, "centre_eV": -7.57, "lower_mark_eV": -8.1, "upper_mark_eV": -6.5}}, "states_at_the_fermi_level_per_eV_per_atom": 0.2, "mean_states_per_eV_per_atom_in_ranges_from_the_fermi_level": {"−1.5 to 0 eV": 0.28, "−0.3 to 0 eV": 0.2, "0 to 0.3 eV": 0.22, "0 to 1.5 eV": 0.27}, "shares_at_the_fermi_level_percent": {"Pt 5d": 28, "Cu 3d": 2, "Zn 3d": 2, "the rest": 68}, "states_at_the_fermi_level_per_eV_per_atom_of_its_element": {"Pt 5d": 0.14, "Cu 3d": 0.059, "Zn 3d": 0.008}}, "ground_state": {"method": "r²SCAN", "program": "our DFT code", "energy_above_hull_meV_per_atom": 0, "magnetic_order": "none"}, "notes_on_the_results": {"notes": ["Within 1.5 eV of the Fermi level the density of states, per eV and atom and averaged over about 0.1 eV, is highest (0.54) at the lower end of that range. Within 1.5 eV of the Fermi level it is lowest (0.20) at −0.15 eV.", "The rest of the states lies in shells that aren't named, such as most elements' outer s, or in no orbital, as between the atoms. At the Fermi level it is so large that the named shells are a poor description. Most metals' empty p shells aren't projected on, so their neighbours' counts and shares take in part of that weight.", "The remaining notes are on the crystal's structure and ground state.", "Learned potentials relaxed some other structures of this formula and put them higher, and DFT didn't calculate them, so one may still be lower."]}, "run_times": {"this_property": ["Our DFT code, r²SCAN single point with density of states (12 atoms, 336 k-points, 1,800-point k-mesh for the density of states): 54 s on 16 vCPUs (AMD EPYC)."]}}